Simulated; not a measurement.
{"formula": "BiCuW2O8", "space_group": "P-1", "property": "electric field gradients and quadrupole couplings", "method": {"name": "r²SCAN", "program": "dft", "known_error": "In our tests on 74 crystals, 83 quadrupole couplings of various elements lay typically 10% from the measured ones, and within 25% four times in five, though small ones can be far off."}, "notes": ["The gradients are for atoms at rest. Vzz is the tensor's principal value of largest size. A coupling is the size of eQVzz/h, for the isotope's tabulated quadrupole moment Q (Stone, IAEA, INDC(NDS)-0833, 2021, and for Bi arXiv:2503.19488). A site's number counts its element's sites in the structure's order. The gradients are calculated with harder PAW data than usual, which can change the gradients at elements other than Bi by about a tenth.", "Spin–orbit coupling is left out, which can move the gradients at and beside Bi and W. In our tests it moved some heavy elements' by next to nothing, and Bi's in Bi₂Se₃ by over half.", "The remaining notes are on the crystal's structure and ground state.", "A measured crystal that otherwise matches it is reported with a distortion to a lower symmetry, which the calculated one lacks.", "r²SCAN binds monovalent Cu in oxides too weakly against divalent Cu and the metal, by about 0.1 eV for each Cu atom in our test against measurement. So it makes Cu₂O unstable against CuO and Cu, though the real one is stable.", "r²SCAN puts Cu's and Ag's filled d levels too high, so such a compound's gap is typically 0.8 to 1.5 eV too narrow, and can close.", "With spin–orbit coupling a gap in r²SCAN is usually too narrow, so it needn't be nearer the real one than the gap without."], "caution": "Some of these results are doubtful; see the notes after them.", "structure": {"cell": {"a": 5.01, "b": 6.052, "c": 6.159, "alpha": 109.44, "beta": 92.07, "gamma": 112.5}, "sites": [["Bi", "1a", 0, 0, 0], ["Cu", "1f", 0.5, 0, 0.5], ["W", "2i", 0.2445, 0.477, 0.6669], ["O", "2i", 0.0032, 0.2539, 0.7758], ["O", "2i", 0.032, 0.6897, 0.6625], ["O", "2i", 0.4608, 0.2968, 0.5225], ["O", "2i", 0.5035, 0.2745, 0.0752]], "relaxed_in": "r²SCAN", "starting_structure": "a calculated one from the Alexandria database"}, "values": {"sites": {"Bi": {"Vzz_1e21_V_per_m2": 21.3, "asymmetry": 0.48, "Vzz_axis": "at 70° to its shortest bond (to O)", "isotope": "209Bi", "quadrupole_coupling_size_MHz": 217, "highest_NQR_line_MHz": 35.5}, "Cu": {"Vzz_1e21_V_per_m2": -8.12, "asymmetry": 0.47, "isotope": "63Cu", "quadrupole_coupling_size_MHz": 43.2, "highest_NQR_line_MHz": 22.4}, "W": {"Vzz_1e21_V_per_m2": 20.7, "asymmetry": 0.78}, "O1": {"Vzz_1e21_V_per_m2": 2.53, "asymmetry": 0.52, "isotope": "17O", "quadrupole_coupling_size_MHz": 1.57, "highest_NQR_line_MHz": 0.448}, "O2": {"Vzz_1e21_V_per_m2": -4.0, "asymmetry": 0.47, "isotope": "17O", "quadrupole_coupling_size_MHz": 2.47, "highest_NQR_line_MHz": 0.714}, "O3": {"Vzz_1e21_V_per_m2": 3.7, "asymmetry": 0.82, "isotope": "17O", "quadrupole_coupling_size_MHz": 2.29, "highest_NQR_line_MHz": 0.624}, "O4": {"Vzz_1e21_V_per_m2": 2.69, "asymmetry": 0.16, "isotope": "17O", "quadrupole_coupling_size_MHz": 1.66, "highest_NQR_line_MHz": 0.496}}}, "ground_state": {"method": "r²SCAN", "program": "dft", "energy_above_hull_meV_per_atom": 28, "magnetic_order": "none"}, "notes_on_the_results": {"notes": ["By Löwdin's projections, Bi's p orbital along the axis of Vzz holds 0.44 electrons, and the two across it 0.48 each on average. These counts move charge from anions to cations, so they compare only between sites with like neighbours, and to about 0.03 electron. In our tests an imbalance of under 0.2 electron followed the gradient poorly.", "Where the asymmetry is near 1, Vzz's sign and axis say little."]}, "run_times": {"this_property": ["r²SCAN single point with electric field gradients (12 atoms, 240 k-points, 800 eV cutoff): 27 s on 16 vCPUs (AMD EPYC).", "r²SCAN single point (12 atoms, 240 k-points): 11 s on 16 vCPUs (AMD EPYC).", "Together these used 10 vCPU-minutes."]}}